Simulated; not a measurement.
{"step": "Ti(CH3)Cl3* + SiH3* → Ti(CH3)Cl2* + SiH3Cl*", "face": "C49-TiSi₂(021)", "about": "Part of a network of reactions for the thermal atomic layer deposition of TiSi2 on itself. The slab was cut from the crystal at rev-vdW-DF2's lattice (a = 3.537, b = 13.585, c = 3.572 Å), and is 8.6 Å thick, with its lowest 56% of atoms held and Si outermost. In rev-vdW-DF2 it had the lowest surface energy, by only 0.1%, of 34 endings of 9 low-index faces that aren't polar, each in its smallest cell, at chemical potentials midway between those of the film's equilibria with its two neighbouring solids. In rev-vdW-DF2's tests of this slab with Cl, CO and an adatom, a finer k-mesh than the energies' moved an energy of adsorption by up to 0.010 eV (0.7%), a wider cell (where the site was the same) by 0.01 eV (0.8%), and more held layers by 0.04 eV (3.3%), where the percentages are of those energies' mean size. By rev-vdW-DF2's static energies this ending would take up more Si even at the film's Si-poor limit, so a lone fragment here binds to a face that would probably be partly covered. The solid TiSi2 of a cycle's reactions is the usual form, against which this one's static energy is -0.015 eV an atom in rev-vdW-DF2. The film is taken to be this form of the crystal, though it may grow in another, or be amorphous.", "method": "Plane-wave PAW DFT in our DFT code. rev-vdW-DF2 made the structures and vibrations, from starts that learned potentials proposed, and r²SCAN+rVV10, optB88-vdW and RPBE are single points on those structures. optB88-vdW is close kin to rev-vdW-DF2, so their agreement shows little, and RPBE has no dispersion, so it binds large fragments too weakly. A star marks what is adsorbed. Each fragment is alone in its cell on a clean face, where a film that grows is crowded and rough. Energies are electronic, with no zero-point energy unless they say so. The slab is Ti30Si60, with its lowest 50 atoms held, in a cell of 1.36 nm² by 27.5 Å, with a dipole correction. Its k-mesh is 2×2 shifted for structures and 3×3 for energies, which are extrapolated from a Gaussian smearing of 0.2 eV. Each energy had a search for lower electronic states. rev-vdW-DF2's also tested for a magnet, and the other methods have spin only where it found one. Wavenumbers are with the slab held still, so by the reduced mass the stretch of a bond to one of its atoms is too low, by up to about half where that atom is much the lighter. Reactants and products are each at their lowest found, and apart, from runs that aren't among those timed here. For a metal complex that any cycle doses, a whole silane, H2, O2, O3 and N2O, that is only among the forms in which it lands from the gas. Atoms count as bonded within 1.22 times the sum of their covalent radii plus 0.1 Å, and hollows of different stacking aren't told apart.", "search": "The learned potential PET-MAD began 36 scans and 80 guesses with the bonds half made, and refined the lowest. Another learned potential climbed from 32 copies of the lowest tops. DFT tried 2 of the lowest paths, and a lower one may exist. Moves between sites and conformers are taken to be faster than the step. One calculator jumped between all these structures, which is the likely cause of any warning on its trajectory's energy.", "known_errors": ["Against 15 barriers of small molecules on Ru, Rh, Ir and NiAl, derived from measurements (three are those of functionals that match molecular beams, one of them RPBE), the mean absolute error was 0.41 eV (46% of the mean size) in rev-vdW-DF2, 0.50 (55%) in r²SCAN+rVV10, 0.35 (39%) in optB88-vdW and 0.16 (18%) in RPBE. On average rev-vdW-DF2 put the 7 from the gas 0.56 eV (77%) too low, the 5 splittings on the surface 0.29 eV (31%) too low and the 3 recombinations 0.28 eV (22%) too high. In rev-vdW-DF2, 29 differences between them of over 0.2 eV (0.87 on average) were 58% off, and 86% had the right sign. So rev-vdW-DF2 missed our pass mark (0.2 eV and 25%, with differences under 50% off and 85% right in sign). RPBE met it. Trends between faces are barely tested. No measured case had a halogen, a precursor or a large ligand, or was on Mo or a silicide.", "In all 26 whole reactions that were checked against tabulated enthalpies (of metal halides, carbonyls and RuO₄), all four methods put the way from the gaseous precursor to the film too far uphill, by a mean 1.6 to 1.9 eV a molecule (47% to 57% of the mean size). Their spread doesn't show this error, and how it's shared among the steps is unknown.", "A random 162 steps were searched again on PET-MAD alone, about three times as hard and from another seed. In rev-vdW-DF2 its top was over 0.1 eV lower (about 14% of a typical barrier) in 24, and that much higher in 11. Only 10 of the lower ones were converged saddles that lead to the products, and those were at most 0.5 eV lower.", "As a test of the program alone, VASP made r²SCAN+rVV10 single points on the same structures for 1099 steps of smaller fragments without spin. Its barriers differed from our DFT code's by a mean 0.004 eV (0.6% of their mean size), and by at most 0.03."], "outcome": "The top is a saddle that was converged on DFT's forces, with a negative curvature along its mode. DFT relaxations from its two sides gave the structures before and after it. Those could stop at 0.05 eV/Å, so either may be a shelf and no true minimum. It's the highest point of a path of several stages, not all of which DFT followed.", "top_above_the_reactants_eV": {"rev-vdW-DF2": 1.06, "r²SCAN+rVV10": 1.2, "optB88-vdW": 1.27, "RPBE": 1.84, "range": "0.78 eV, 58% of their mean size (0.21 eV without RPBE)"}, "reaction_energy_eV": {"rev-vdW-DF2": -0.18, "r²SCAN+rVV10": -0.16, "optB88-vdW": -0.04, "RPBE": 0.55, "range": "0.73 eV, 314% of their mean size (0.14 eV without RPBE)", "signs": "differ, but only by RPBE's"}, "rates": {"about": "By transition-state theory, at kT/h over the highest in free energy of the top and the two sides, with no tunnelling, diffusion or count of equivalent paths. Where two fragments meet, a constant is per site, and is to be multiplied by both coverages. The adsorbate's atoms vibrate harmonically on a rigid slab, with imaginary modes and those under 50 cm⁻¹ raised to that, which understates the entropy of what is loosely bound.", "°C": [200, 300, 400], "forward": {"rev-vdW-DF2_zero_point_change_to_the_top_eV": -0.02, "rev-vdW-DF2_prefactor_over_the_top_at_300_°C_per_s": "5.2e+10", "log10_rate_constant_per_s": {"rev-vdW-DF2": [-0.3, 1.6, 2.9], "r²SCAN+rVV10": [-1.8, 0.3, 1.9], "optB88-vdW": [-2.6, -0.3, 1.3], "RPBE": [-8.6, -5.3, -2.9], "range": [8.3, 6.9, 5.8], "range_without_RPBE": [2.3, 1.9, 1.6]}}, "backward": {"rev-vdW-DF2_zero_point_change_to_the_top_eV": -0.09, "rev-vdW-DF2_prefactor_over_the_top_at_300_°C_per_s": "1.8e+12", "log10_rate_constant_per_s": {"rev-vdW-DF2": [0.0, 2.2, 3.7], "r²SCAN+rVV10": [-1.4, 1.0, 2.7], "optB88-vdW": [-0.8, 1.5, 3.1], "RPBE": [-0.6, 1.7, 3.3], "range": [1.4, 1.2, 1.0], "range_without_RPBE": [1.4, 1.2, 1.0]}}}, "in_rev-vdW-DF2": {"apart": {"Ti(CH3)Cl3*": "no bond to the slab", "SiH3*": "Si to 1 Si and 1 Ti; H to 1 Ti", "Ti(CH3)Cl2*": "Ti to 3 Si and 3 Ti; C to 1 Si; Cl to 2 Ti", "SiH3Cl*": "Si to 1 Si and 1 Ti; H to 1 Ti"}, "along_the_path": {"before": {"eV_against_the_top_on_the_structures_mesh": -0.63, "parting_Ti1–Cl7_Å": 2.29, "forming_Cl7–Si9_Å": 3.79, "bonded": "Ti to 2 Si and 2 Ti; C to 1 Ti; Cl to 1 Ti; Si to 1 Si and 1 Ti; H to 1 Ti"}, "top": {"eV_against_the_top_on_the_structures_mesh": 0.0, "parting_Ti1–Cl7_Å": 3.04, "forming_Cl7–Si9_Å": 2.29, "bonded": "Ti to 2 Si and 2 Ti; C to 1 Ti; Cl to 1 Ti; Si to 1 Si and 1 Ti; H to 1 Ti"}, "after": {"eV_against_the_top_on_the_structures_mesh": -0.1, "parting_Ti1–Cl7_Å": 3.81, "forming_Cl7–Si9_Å": 2.08, "bonded": "Ti to 2 Si and 2 Ti; C to 1 Ti; Cl to 1 Ti; H to 1 Ti"}}, "at_the_top": {"bonds_to_the_slab_Å": {"Ti1–Si(s)": [2.5, 2.57], "Ti1–Ti(s)": [3.08, 3.27], "C2–Ti(s)": [2.48], "Cl6–Ti(s)": [2.68], "Si9–Si(s)": [2.66], "Si9–Ti(s)": [2.91], "H10–Ti(s)": [1.82]}, "own_bonds_Å": {"Ti1–C2": 2.22, "Ti1–H4": 2.01, "Ti1–Cl6": 2.37, "Ti1–Cl8": 2.24, "Cl7–Si9": 2.29, "Si9–H10": 1.65, "Si9–H11": 1.49, "Si9–H12": 1.49}, "bader_charge_e": -0.48, "bader_charges_e": {"Ti1": 1.58, "C2": -0.53, "Cl6": -0.62, "Cl7": -0.69, "Cl8": -0.56, "Si9": 2.17}, "work_function_eV": {"clean": 4.95, "with_it": 5.29}, "d_band_centre_of_the_bonded_atoms_when_clean_eV": 1.01, "largest_move_of_a_slab_atom_Å": 0.22, "wavenumbers_cm-1": "76i 48 52 58 105 120 127 143 152 168 178 187 203 247 267 275 353 381 407 418 436 536 659 696 710 739 983 1211 1318 1407 1564 2119 2159 2628 2946 3014", "structure_Å": "Ti1 0.00 0.00 1.68; C2 -1.05 -1.95 1.54; H3 -0.87 -2.99 1.23; H4 -0.25 -1.88 2.35; H5 -2.02 -1.87 2.06; Cl6 1.51 1.80 1.37; Cl7 2.60 -0.92 2.98; Cl8 -0.87 0.60 3.66; Si9 4.45 -0.78 1.64; H10 3.22 -1.07 0.58; H11 5.12 -1.97 2.24; H12 4.87 0.56 2.14; Ti(s) 1.05 1.16 -1.19; Ti(s) -1.13 -1.32 -0.86; Si(s) 1.42 -1.34 0.01; Si(s) -1.43 1.26 0.06; Ti(s) 3.74 -1.11 -1.16; Si(s) 6.30 -0.86 -0.27"}}, "notes": ["Ti(CH3)Cl3* is taken as it lands from the gas, with no full bond from its Ti to the slab. A form with one may be much lower, and may be the one in which it lands on another face.", "SiH3Cl* is taken as it lands from the gas, with no full bond from its Si to the slab. A form with one may be much lower, and may be the one in which it lands on another face."], "doubts": ["Some of these results are doubtful; see the notes after them."], "notes_on_the_results": {"doubts": ["Ti(CH3)Cl2* moves an atom of the slab by 1.48 Å, so it doesn't simply lie on the face as that was cut."]}, "run_times": ["a search for a fragment's poses with the learned potential PET-MAD (98 atoms): 825 s on 16 vCPUs (Intel Xeon).", "a search for a step's saddles with the learned potential PET-MAD (102 atoms): 6,576 s on 16 vCPUs (Intel Xeon).", "rev-vdW-DF2 search for a saddle and its ends in our DFT code, with the learned potential PET-MAD choosing the steps (102 atoms): 1,133 s on 16 vCPUs (AMD EPYC).", "rev-vdW-DF2 relaxation of a slab in our DFT code (90 atoms): 52 s on 16 vCPUs (Intel Xeon).", "rev-vdW-DF2 single point on a slab in our DFT code, with a search for lower electronic states, 3 runs (90 to 102 atoms): 22 to 345 s each on 16 vCPUs (AMD EPYC).", "r²SCAN+rVV10 single point on a slab in our DFT code, with a search for lower electronic states, 2 runs (90 to 102 atoms): 124 to 391 s each on 16 vCPUs (AMD EPYC, Intel Xeon).", "optB88-vdW single point on a slab in our DFT code, with a search for lower electronic states, 2 runs (90 to 102 atoms): 62 to 68 s each on 16 vCPUs (AMD EPYC, Intel Xeon).", "RPBE single point on a slab in our DFT code, with a search for lower electronic states, 2 runs (90 to 102 atoms): 38 to 89 s each on 16 vCPUs (AMD EPYC).", "searches for saddles and their ends with a learned potential, and not DFT (102 atoms): 39 s on one shared H100.", "rev-vdW-DF2 force constants of an adsorbate by finite differences in our DFT code, 2 runs (102 atoms): 571 to 2,703 s each on 16 vCPUs (AMD EPYC, Intel Xeon)."]}